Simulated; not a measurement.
{"formula": "Sr2AuZnSn2", "space_group": "P-6m2", "property": "electric field gradients and quadrupole couplings", "method": {"name": "r²SCAN", "program": "dft", "known_error": "These runs use's own PAW data, which differ from the ground state's."}, "notes": ["The gradients are for atoms at rest. Vzz is the tensor's principal value of largest size. A coupling is the size of eQVzz/h, for the isotope's tabulated quadrupole moment Q (Stone, IAEA, INDC(NDS)-0833, 2021). A site's number counts its element's sites in the structure's order.", "Spin–orbit coupling is left out, which can move the gradients at and beside Au and Sn. In our tests it moved some heavy elements' by next to nothing, and Bi's in Bi₂Se₃ by over half."], "caution": "Some of these results are doubtful; see the notes after them.", "structure": {"cell": {"a": 4.622, "c": 9.345}, "sites": [["Sr", "2g", 0, 0, 0.2456], ["Au", "1c", "1/3", "2/3", 0], ["Zn", "1f", "2/3", "1/3", 0.5], ["Sn", "1d", "1/3", "2/3", 0.5], ["Sn", "1e", "2/3", "1/3", 0]], "relaxed_in": "r²SCAN", "starting_structure": "a calculated one from the Open Quantum Materials Database"}, "values": {"sites": {"Sr": {"Vzz_1e21_V_per_m2": -0.69, "asymmetry": 0.0, "isotope": "87Sr", "quadrupole_coupling_size_MHz": 5.09, "highest_NQR_line_MHz": 0.848}, "Au": {"Vzz_1e21_V_per_m2": 26.6, "asymmetry": 0.0, "Vzz_axis": "along c", "isotope": "197Au", "quadrupole_coupling_size_MHz": 352, "highest_NQR_line_MHz": 176}, "Zn": {"Vzz_1e21_V_per_m2": 8.42, "asymmetry": 0.0, "isotope": "67Zn", "quadrupole_coupling_size_MHz": 24.8, "highest_NQR_line_MHz": 7.45}, "Sn1": {"Vzz_1e21_V_per_m2": -9.05, "asymmetry": 0.0}, "Sn2": {"Vzz_1e21_V_per_m2": -9.18, "asymmetry": 0.0}}}, "ground_state": {"method": "r²SCAN", "program": "dft", "energy_above_hull_meV_per_atom": 29, "magnetic_order": "none"}, "notes_on_the_results": {"notes": ["By Löwdin's projections in the DFT code, Au's d orbitals hold 9.65 electrons, and dxy + dx²−y² − (dxz + dyz)/2 − dz² is −0.09, with z along the axis of Vzz. These counts move charge from anions to cations, so they compare only between sites with like neighbours, and to about 0.03 electron. A positive imbalance makes Vzz more positive, but uneven p orbitals, which aren't counted, often outweigh it.", "The gradient at Au is less sure than the known error says. Those of linear gold(I) were 11 to 38% too small, and those of square-planar gold(III) up to 1.9 mm/s off, most of all where the measured one is near zero.", "At Sr, Zn, Sn1 and Sn2, a coarser mesh of k-points may change the gradient by up to a quarter, or by 0.04 × 10²¹ V/m² where it is small."]}, "run_times": {"this_property": ["r²SCAN single point with electric field gradients (6 atoms, 2,700 k-points): 1.9 min on 4 vCPUs (Intel Xeon).", "r²SCAN single point with electric field gradients on a coarser k-mesh as a check (6 atoms, 1,372 k-points): 36 s on 4 vCPUs (Intel Xeon).", "r²SCAN single point (6 atoms, 726 k-points): 19 s on 4 vCPUs (AMD EPYC).", "Together these used 11 vCPU-minutes."]}}